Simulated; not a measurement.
{"formula": "PtZnGa", "space_group": "P4_2/mmc", "property": "plasma frequency and Fermi velocity", "method": {"name": "r²SCAN", "program": "The DFT code and BoltzTraP2 26.3.1", "known_error": "In our tests on 28 metals, its plasma frequencies missed the measured ones by 13% in the median and were mostly too high, most of all in the magnets Fe and FeSn, at 1.7 and 2.6 times the measured."}, "notes": ["BoltzTraP2 interpolated the bands from 189 irreducible k-points. The sums over the Fermi surface are at 300 K, without spin–orbit coupling. The plasma frequency is Drude's, unscreened. All electrons are taken to have one mean free path λ, which isn't calculated. Correlations that make electrons heavier are left out."], "structure": {"cell": {"a": 4.145, "c": 6.023}, "sites": [["Pt", "2c", 0, 0.5, 0], ["Zn", "2e", 0, 0, 0.25], ["Ga", "2f", 0.5, 0.5, 0.25]], "relaxed_in": "r²SCAN", "starting_structure": "a calculated one from the Alexandria database"}, "values": {"plasma_frequency_eV": 7.11, "rms_fermi_velocity_1e5_m_per_s": 9.59, "resistivity_times_mean_free_path_1e-16_ohm_m2": 9.8, "lowest_plasma_frequency_eV": 7.01, "highest_plasma_frequency_eV": 7.16, "resistivity_times_mean_free_path_along_best_axis_1e-16_ohm_m2": 9.46, "resistivity_times_mean_free_path_along_worst_axis_1e-16_ohm_m2": 10.6}, "ground_state": {"method": "r²SCAN", "program": "dft", "energy_above_hull_meV_per_atom": 32, "magnetic_order": "none"}, "notes_on_the_results": {"notes": ["The plasma frequency is 7.16 eV in the ab plane and 7.01 along c, with a root mean square of 7.11. On their own k-mesh, these sums have 0.36 states per eV and atom at the Fermi level.", "The resistivity times λ is 9.46 × 10⁻¹⁶ Ω m² in the ab plane and 10.6 along c, with a harmonic mean of 9.80."]}, "run_times": {"this_property": ["r²SCAN single point with band energies, 3 runs (6 atoms, 490 k-points): from 12 s (bands at 84 k-points) to 20 s (bands at 320 k-points) on 4 vCPUs (AMD EPYC), summing to 44 s.", "BoltzTraP2, band interpolation and Boltzmann transport, 2 runs (6 atoms, 6 bands): 10 s (189 irreducible k-points) and 11 s (84 irreducible k-points) on 4 vCPUs (AMD EPYC).", "Together these used 4.3 vCPU-minutes."]}}